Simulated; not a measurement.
{"formula": "Mg3Al5", "space_group": "P6_3/mmc", "property": "optical response and colour of a metal", "method": {"name": "r²SCAN", "program": "dft", "known_error": "In our tests on 21 metals, its reflectance near 633 nm missed the measured one by 4 percentage points in the median, but by 19 to 28 in copper, TiN and AuAl₂, and in an earlier test by 38 in VN."}, "notes": ["The spectrum is that of independent particles, without local fields or spin–orbit coupling. The free electrons' damping isn't calculated, but taken as 0.1 eV. The transitions between bands are smeared by 0.1 eV, and their lifetimes, which would smooth peaks and dips, are left out.", "A reflectance is a flat surface's at normal incidence, and the colour is that of its mirror reflection in daylight. They and ε are means over polarisations. The film is free-standing and has that mean ε, and the sunlight is AM1.5G. The sphere is far smaller than the wavelength, and a value for a range is a mean over photon energy.", "The lowest plasmon is taken as the first energy at which ε₁ rises through zero with an ε₂ under 2, or under 5 if that zero is sharp. The strongest peak of energy loss can lie far higher. Over 8 eV ε₁ often grazes zero, so the plasmon can be many eV wide, and another zero could have counted. Its energy hasn't been tested against measurement."], "values": {"unscreened_plasma_energy_of_free_electrons_eV": 5.11, "polarisation_of_plasmon_and_onset": "none, as they are those of the mean ε", "lowest_plasmon_eV": 13.65, "interband_onset_eV": null, "reflectance_percent": {"450 nm": 84, "550 nm": 83, "633 nm": 85, "650 nm": 85}, "permittivity_at_633_nm": {"ε1": -38, "ε2": 25}, "interband_ε2": {"0.5 eV": 180, "0.75 eV": 155, "1 eV": 111, "1.25 eV": 81, "1.5 eV": 48, "2 eV": 24, "3 eV": 7.9, "5 eV": 1.8}, "plasmonic_quality_−ε1/ε2_at_633_nm": 1.5, "colour_CIELAB": {"L*": 93, "a*": 1, "b*": 0, "C*": 1}, "sunlight_absorbed_by_an_opaque_piece_percent": 16, "daylight_through_a_10_nm_film_percent": 12, "width_of_hyperbolic_range_eV": 0.0, "absorption_of_a_small_sphere_in_water_um2_per_um3": {"400 to 700 nm": 5.5, "700 to 1350 nm": 1.4}, "mean_interband_ε2_from_800_to_2500_nm": 115}, "structure": {"cell": {"a": 5.289, "c": 12.949}, "sites": [["Mg", "2a", 0, 0, 0], ["Mg", "4f", "1/3", "2/3", 0.1339], ["Al", "4f", "1/3", "2/3", 0.5782], ["Al", "6h", 0.8361, 0.6722, 0.25]], "relaxed_in": "r²SCAN", "starting_structure": "a guess, made by putting other elements into another crystal's structure, and relaxing or resizing it with learned potentials"}, "ground_state": {"method": "r²SCAN", "program": "dft", "energy_above_hull_meV_per_atom": 88, "magnetic_order": "none"}, "notes_on_the_results": {"notes": ["The free electrons' plasma energy is 5.11 eV (5.1 across c and 5.2 along c). The mean ε₁ first rises through zero at 0.46 eV, but with an ε₂ of 196 that is too damped to count as a plasmon. The lowest zero that is sharp, or has little loss, is the plasmon at 13.65 eV.", "The mean ε₂ of the transitions between bands is already over 1 at 0.3 eV, the lowest energy that is looked at, so no onset is given. A clear window, in which it stays under 1 just above the plasmon, is looked for only where the plasmon lies under 5 eV.", "The absorption of a small sphere of it in water has no strong, clear peak between 0.5 and 5 eV, but rises to 79 μm² per μm³ by 5 eV. The sphere's plasmon needs ε₁ near −3.5 and a small ε₂.", "From 0.52 eV to 0.70 eV, ε₁ is negative for one polarisation and positive for another. But to count as hyperbolic it has to be larger in size than ε₂ in both, and no such range is 0.05 eV wide. Within that stretch it comes nearest at 0.60 eV, where ε is −33 + 215i across c and 24 + 170i along c."]}, "run_times": {"this_property": ["r²SCAN single point with independent-particle optics (16 atoms, 256 k-points, 139 bands, k·p interpolation between the k-points): 92 s on 4 vCPUs (AMD EPYC)."]}}